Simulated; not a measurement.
{"formula": "Cd3ZnO4", "space_group": "Pmn2_1", "property": "self-trapping of a carrier as a small polaron", "of": {"carrier": "electron"}, "method": {"name": "r²SCAN supercell at one k-point, searched from several distortions in PBEsol, with the carrier's self-interaction avoided by taking its energy from an orbital of the distorted, neutral cell and its forces from a run with a twentieth of it", "program": "VASP 6.6.1, with our DFT code for the permittivities", "known_error": "In 34 cases in oxides and halides, of which only three were free holes, it agreed with measurement on whether a carrier traps itself."}, "notes": ["A starting distortion around a single atom was calculated for Cd, and for no other element.", "Only a few of the crystal's bonds and sites were distorted, so a trap elsewhere isn't ruled out.", "The remaining notes are on the crystal's structure and ground state.", "The gap of an oxide of Zn, Cd, In or tetravalent Sn in r²SCAN is often half the real one."], "values": {"trapping_energy_eV": 0.0}, "structure": {"cell": {"a": 7.052, "b": 6.117, "c": 5.57}, "sites": [["Cd", "2a", 0, 0.1581, 0], ["Cd", "4b", 0.2477, 0.3307, 0.498], ["Zn", "2a", 0, 0.8292, 0.4963], ["O", "2a", 0, 0.1361, 0.6028], ["O", "2a", 0, 0.8259, 0.1433], ["O", "4b", 0.233, 0.6771, 0.6003]], "relaxed_in": "r²SCAN", "starting_structure": "a calculated one from the Alexandria database"}, "ground_state": {"method": "r²SCAN", "program": "our DFT code", "energy_above_hull_meV_per_atom": 62, "magnetic_order": "none"}, "notes_on_the_results": {"notes": ["The supercell has 64 atoms, and its images lie 10.9 Å apart. In that cell, at one mean-value k-point, away from Γ, VASP relaxed three starting distortions with PBEsol, in which none bound the electron, and then the likeliest of them with r²SCAN. In r²SCAN, at that k-point, the undistorted cell's lowest empty orbital is 60% on O, 30% on Cd and 10% on Zn, counting only what lies within spheres about the atoms, which would miss much of it if it is s-like.", "No self-trapped electron was found. From the likeliest starting structure it spread too far to count as localised in both functionals, even when the forces that it exerts on the atoms were artificially increased. So the trapping energy is given as 0. A large polaron, wider than the cell, isn't ruled out."]}, "run_times": {"this_property": ["Our DFT code, r²SCAN single point (16 atoms, 48 k-points): 9 s on 4 vCPUs (AMD EPYC 9R45).", "Our DFT code, r²SCAN DFPT permittivity and Born charges with their ground state (16 atoms, 36 k-points): 8.4 min on 4 vCPUs (AMD EPYC 9R45).", "Our DFT code, r²SCAN DFPT Γ-point phonons with their ground state (16 atoms, 36 k-points): 23 min on 16 vCPUs (AMD EPYC)."]}}